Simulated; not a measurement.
{"formula": "K3Np2O7", "space_group": "C2", "property": "relaxed structure and formation energy", "method": {"name": "r²SCAN", "program": "dft", "known_error": "On compounds of Pa to Cm in our tests, with or without rVV10, it missed over 50 measured formation enthalpies by 0.07 to 0.08 eV per atom and 147 volumes by 2.2% on average."}, "notes": ["A learned potential took the relaxation's first steps, and DFT finished it. No distortion of lower symmetry was looked for, except any that an order of spins or orbitals brings, so the crystal may be unstable against one.", "In our tests the cohesive energies of Th to Cm missed by up to 1 eV per atom.", "A label such as K1 counts that element's sites, in the structure's order.", "The formation energy is relative to bcc K, α-Np and O₂ molecules.", "A partly filled 5f shell has several states in r²SCAN, and a calculation can end in one that is up to 0.1 eV per atom above the lowest, with another gap and another ranking of the magnetic orders. An order of the 5f electrons can distort a crystal far more here than it really does: in our tests it strained a cubic one by 3.5%.", "The moments on neptunium are the spins alone, without the orbital moment, which opposes the spin and is usually as large or larger. The real moments on neptunium, and their order, may be quite different, or they may vanish.", "Neptunium has no stable isotope, so this crystal is radioactive.", "r²SCAN can choose the wrong magnetic order, or give one to a crystal that really has none."], "structure": {"cell": {"a": 21.734, "b": 6.082, "c": 6.085, "beta": 90.14}, "sites": [["K", "4c", 0.0603, 0, 0.2488], ["K", "4c", 0.0602, 0.5011, 0.7507], ["K", "4c", 0.25, 0.0009, 0.2504], ["Np", "4c", 0.1518, 0.5006, 0.2504], ["Np", "4c", 0.1527, 0.0008, 0.7503], ["O", "4c", 0.0617, 0.4984, 0.2496], ["O", "4c", 0.0646, 0.9972, 0.7538], ["O", "4c", 0.1542, 0.2591, 0.4916], ["O", "4c", 0.1538, 0.7403, 0.4901], ["O", "4c", 0.1541, 0.7419, 0.0095], ["O", "4c", 0.1546, 0.2606, 0.0111], ["O", "4c", 0.2459, 0.0033, 0.7478]], "relaxed_in": "r²SCAN", "before_relaxation": {"source": "a calculated one from the Alexandria database", "space_group": "I4/mmm", "cell": {"a": 4.306, "c": 22.045}, "sites": [["K", "2a", 0, 0, 0], ["K", "4e", 0, 0, 0.1906], ["Np", "4e", 0, 0, 0.4031], ["O", "2b", 0, 0, 0.5], ["O", "4e", 0, 0, 0.3144], ["O", "8g", 0, 0.5, 0.0955]]}}, "values": {"formation_energy_eV_per_atom": -2.816, "cohesive_energy_eV_per_atom": 5.41, "band_gap_eV": 0.9, "gap_is_direct": false, "least_direct_gap_eV": 1.1, "density_g_per_cm3": 5.81, "volume_Å3_per_atom": 16.76, "magnetic_order": "antiferromagnetic", "kind_of_order_is_decided_in_this_method": true, "net_moment_μB_per_formula_unit": 0.0, "dimensions_of_bonding": 3, "is_polar": false, "nearest_neighbours_Å": {"Np–O": 1.92, "K–O": 2.65}, "neighbours": {"K1 and K2": "9 O at 2.65 to 3.07 Å", "K3": "12 O at 2.98 to 3.06 Å [KO₁₂ cuboctahedron]", "Np1": "6 O at 1.96 to 2.22 Å [NpO₆ octahedron, uneven bonds]", "Np2": "6 O at 1.92 to 2.24 Å [NpO₆ octahedron, uneven bonds]", "O1": "1 Np at 1.96 Å and 5 K (1 at 2.65 and 4 at 3.03 to 3.05 Å)", "O2": "1 Np at 1.92 Å and 5 K at 2.72 to 3.07 Å", "O3, O4, O5, O6 and O7": "2 Np at 2.02 to 2.24 Å (177 to 179° apart) and 4 K at 2.96 to 3.06 Å"}, "shortest_distances_of_other_pairs_Å": {"K–Np": 3.63}}, "notes_on_the_results": {"notes": ["The crystal's structure is within 0.1 Å of space group Cmcm.", "The crystal's relaxation began in space group I4/mmm with 12 atoms in the primitive cell, and didn't keep that symmetry.", "Through its 6 O, each Np shares corners with 5 Np (Np–O–Np 177 to 179°). That count leaves out K.", "No energy above the hull was calculated in this method.", "The band gap is indirect, from the zone-boundary point k = (0.5, 0.5, −0.5) to Γ. The least direct gap lies at the zone-boundary point k = (0.5, 0.5, −0.5). r²SCAN puts the filled 5f levels of neptunium too high and the empty ones too low, so the real gap may be much wider than r²SCAN's, as it was by 1.5 to 2 eV in our tests of three dioxides. Here k is in the reciprocal axes of the conventional cell.", "The f electrons can settle in several states here, and a plain start needn't reach the lowest. So after a first relaxation and search of the magnetic orders, the DFT code searched for it, on coarse settings and with no symmetry imposed. The r²SCAN structure and order were then found again, starting from that search's orbitals. A lower state may still exist, as in a larger cell. Each search of the orbitals was also tried with a negligible U, of 10⁻⁶ eV, which can change where it ends. The crystal isn't compared with competing phases, since their orbitals weren't searched in that way. The ground state wasn't run with spin–orbit coupling, since such a run can't be started from chosen orbitals here."]}, "run_times": {"relaxation_and_ground_state": ["The learned potential PET-OMat, first guess at the structure, which DFT may not use (12 atoms): 8 s on 4 vCPUs (Intel Xeon).", "r²SCAN single point, 44 runs: from 11 s (12 atoms, 100 k-points, light settings) to 15 min (48 atoms, 18 k-points, spin-polarised, light settings) on 4 vCPUs, summing to 3.3 h.", "r²SCAN single point, 11 runs (spin-polarised): from 15 s (12 atoms, 64 k-points, light settings) to 15 min (24 atoms, 96 k-points) on 16 vCPUs, summing to 26 min.", "r²SCAN single point, 2 runs (24 atoms, 100 k-points, spin-polarised, light settings): 5 s each on one H100 GPU.", "r²SCAN single point, 2 runs (24 atoms, spin-polarised): 1.9 min (48 k-points) and 2.1 min (25 k-points) on 8 vCPUs (Intel Xeon).", "r²SCAN relaxation, 8 runs (spin-polarised): from 47 s (12 atoms, 243 k-points, 6 steps) to 23 min (24 atoms, 100 k-points, 4 steps) on 16 vCPUs, summing to 50 min.", "r²SCAN relaxation, 2 runs (spin-polarised): 23 s (24 atoms, 48 k-points, 10 steps) and 28 s (12 atoms, 200 k-points, 11 steps) on one H100 GPU.", "r²SCAN relaxation (24 atoms, 48 k-points, spin-polarised, 17 steps): 24 min on 8 vCPUs (Intel Xeon).", "r²SCAN relaxation (24 atoms, 48 k-points, spin-polarised, 21 steps): 79 min on 4 vCPUs (Intel Xeon).", "r²SCAN search for the lowest filling of the orbitals, 2 runs (24 atoms, 9 k-points, spin-polarised, light settings): 2.3 to 3.3 min each on 8 vCPUs (Intel Xeon).", "r²SCAN search for the lowest filling of the orbitals, 4 runs (24 atoms, 9 k-points, spin-polarised, light settings): 1.8 to 5.9 min each on 4 vCPUs (Intel Xeon), summing to 15 min.", "r²SCAN single point with band energies, 2 runs (24 atoms, 100 k-points, spin-polarised): 14 min (bands at 52 k-points) and 14 min (bands at 184 k-points) on 16 vCPUs (Intel Xeon).", "Together these used 52 vCPU-hours and 61 s of an H100."]}}